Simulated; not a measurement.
{"formula": "CuInAl4S8", "space_group": "R3m", "property": "lattice thermal conductivity", "of": {"temperature_K": 600}, "method": {"name": "the phonons' Boltzmann equation with three-phonon, four-phonon and isotope scattering, and wave-like tunnelling between branches, on forces from r²SCAN", "program": "The DFT code, phono3py 4.13 and FourPhonon 1.3, with our own scripts for the force constants", "known_error": "In our test of r²SCAN near 300 K on 7 crystals with such strongly damped phonons, it was typically a factor of 1.4 from the measured value, and mostly too low."}, "notes": ["In and Al are ordered here on sites with like surroundings, over which a real sample may mix them at random. The conductivity is the ordered model's. Scattering by disorder is left out, so the disordered alloy's may be several times lower, above all where it mixes unlike masses.", "The conductivity is a mean over directions, for the perfect lattice as it is at 0 K, whether or not that survives to this temperature.", "The force constants were fitted to the forces in 100 randomly displaced supercells, with Born charges found by perturbation theory with r²SCAN.", "The strongest bonds set the cubic forces' share, which says little of a loosely held atom.", "The carriers' medians are weighted by the heat that each mode carries, and that of the free path needn't be the product of the other two. These medians follow whichever modes still carry the heat, so more scattering can raise them.", "Branches are counted from the lowest at each wavevector.", "The phonons' mesh has 729 wavevectors, and a listed mode's share of the heat is that of all its equivalent wavevectors together. The modes nearest Γ also stand for the longer waves that the mesh misses, so their shares, and those of the lowest frequencies, depend on the mesh.", "Tunnelling between branches is in the conductivity, and is left out of the shares of the heat and of the medians.", "An element's sites are numbered in the order in which the structure lists them.", "Wavevectors q are in the reciprocal axes of the conventional cell.", "The remaining notes are on the crystal's structure and ground state.", "r²SCAN puts Cu's and Ag's filled d levels too high, so such a compound's gap is typically 0.6 to 1.1 eV too narrow, and can close."], "caution": "Some of these results are doubtful; see the notes after them.", "values": {"conductivity_W_per_m_K": 2.4, "conductivity_by_axis_W_per_m_K": {"a": 2.3, "b": 2.3, "c": 2.7}, "isotopically_pure_conductivity_W_per_m_K": 2.4, "conductivity_in_100_nm_grains_W_per_m_K": 1.8, "conductivity_by_axis_within_one_100_nm_grain_W_per_m_K": {"a": 1.7, "b": 1.7, "c": 1.9}, "frequency_below_which_heat_is_carried_in_100_nm_grains_cm-1": {"50%": 58, "90%": 189}, "percent_of_heat_by_the_lowest_three_branches_in_100_nm_grains": 76, "lattice_thermal_diffusivity_mm2_per_s": 1.1, "isochoric_heat_capacity_MJ_per_m3_K": 2.16, "heat_carriers": {"median_free_path_nm": 40, "median_speed_km_per_s": 3.3, "median_lifetime_ps": 8.9, "percent_of_heat_capacity_that_carries_half_the_heat": 0.28}, "frequency_below_which_heat_is_carried_cm-1": {"50%": 45, "90%": 150}, "percent_of_heat_by_frequency_cm-1": {"0 to 25": 14, "25 to 50": 38, "50 to 75": 29, "75 to 100": 5, "100 to 125": 2, "125 to 150": 2, "150 to 175": 2, "175 to 200": 2, "200 to 225": 1, "over 225": 4}, "percent_of_heat_by_branch": {"1": 24, "2": 37, "3": 23, "4": 1, "5": 1, "6": 1, "7 to 42": 13}, "modes_that_carry_the_most_heat": [{"branch": 3, "at": "q = (1/9, 0, 0)", "equivalent_wavevectors": 6, "frequency_cm-1": 40, "speed_km_per_s": 6.4, "lifetime_ps": 17, "percent_of_heat": 7.8}, {"branch": 2, "at": "q = (1/9, 0, 0)", "equivalent_wavevectors": 6, "frequency_cm-1": 22, "speed_km_per_s": 3.8, "lifetime_ps": 35, "percent_of_heat": 5.7}, {"branch": 2, "at": "q = (0, 1/9, 1/3)", "equivalent_wavevectors": 6, "frequency_cm-1": 35, "speed_km_per_s": 3.8, "lifetime_ps": 34, "percent_of_heat": 5.1}, {"branch": 3, "at": "q = (0, 0, 1/3)", "equivalent_wavevectors": 2, "frequency_cm-1": 45, "speed_km_per_s": 7.0, "lifetime_ps": 20, "percent_of_heat": 4.5}, {"branch": 2, "at": "q = (1/9, 0, 1/3)", "equivalent_wavevectors": 6, "frequency_cm-1": 35, "speed_km_per_s": 4.0, "lifetime_ps": 23, "percent_of_heat": 3.9}, {"branch": 1, "at": "q = (1/9, 0, 0)", "equivalent_wavevectors": 6, "frequency_cm-1": 19, "speed_km_per_s": 3.4, "lifetime_ps": 28, "percent_of_heat": 3.7}, {"branch": 3, "at": "q = (1/9, 0, 1/3)", "equivalent_wavevectors": 6, "frequency_cm-1": 58, "speed_km_per_s": 6.1, "lifetime_ps": 8.9, "percent_of_heat": 3.5}, {"branch": 1, "at": "q = (0, 1/9, 1/3)", "equivalent_wavevectors": 6, "frequency_cm-1": 34, "speed_km_per_s": 3.9, "lifetime_ps": 20, "percent_of_heat": 3.2}], "heat_capacity_weighted_anharmonic_linewidth_percent_of_frequency": 4.7, "cubic_forces_at_classical_thermal_displacements_percent_of_harmonic": 24, "four_phonon_percent_of_heat_carrying_phonons_scattering": 11, "tunnelling_percent_of_conductivity": 19}, "structure": {"cell": {"a": 7.128, "c": 17.661}, "sites": [["Cu", "3a", 0, 0, 0], ["In", "3a", 0, 0, 0.3699], ["Al", "3a", 0, 0, 0.7504], ["Al", "9b", 0.1571, 0.8429, 0.21], ["S", "3a", 0, 0, 0.1311], ["S", "3a", 0, 0, 0.6179], ["S", "9b", 0.1605, 0.8395, 0.4658], ["S", "9b", 0.1705, 0.8295, 0.9499]], "relaxed_in": "r²SCAN", "starting_structure": "a calculated one from the Materials Project"}, "ground_state": {"method": "r²SCAN", "program": "dft", "energy_above_hull_meV_per_atom": 29, "magnetic_order": "none"}, "notes_on_the_results": {"notes": ["The conductivity would be 10% higher without four-phonon scattering, and unchanged in the relaxation-time approximation.", "Our own correction for the longest sound waves, which phono3py's mesh samples poorly, gives 15% of the conductivity.", "The grains' walls are taken to scatter every phonon. The conductivity in grains includes 0.45 W/(m K) of tunnelling, which was calculated again with the walls' scattering added to the modes' widths. The values by axis within one grain include tunnelling.", "Tunnelling isn't calculated again for the mean values without four-phonon scattering and with one isotope of each element, but is held at 0.45 W/(m K).", "By the fitted force constants, the lowest optical mode at Γ is 84 cm⁻¹, moving the atoms mostly perpendicular to c, with 55% of its kinetic energy on In, 23% on S (11% on S4) and 18% on Al (18% on Al2); and the lowest mode of the waves that double the cell, at q = (1/2, 0, 1/2), is 60 cm⁻¹, moving the atoms mostly perpendicular to c, with 59% of its kinetic energy on In, 23% on S (14% on S4) and 12% on Cu. A mode can be low because its atoms are heavy, so these shares needn't show which atom is held most loosely.", "At 600 K its phonons are strongly damped. Heat then also shifts their frequencies, which is left out, and can change the value by a third or more.", "A separate calculation of its harmonic spectrum, by frozen waves, found no imaginary mode at its own wavevectors."]}, "run_times": {"this_property": ["Drawing of randomly displaced supercells: 2 s on 4 vCPUs (Intel Xeon).", "r²SCAN single point, 104 runs: from 6 s (70 atoms, 6 k-points) to 22 s (42 atoms, 32 k-points) on 16 vCPUs (AMD EPYC), summing to 20 min.", "r²SCAN DFPT permittivity and Born charges with their ground state (14 atoms, 108 k-points, further k-points of its own for the field's response): 26 s on 16 vCPUs (AMD EPYC).", "phono3py and FourPhonon, phonon Boltzmann transport with three-phonon scattering and randomly sampled four-phonon processes, after a fit of force constants to given forces (14 atoms, 729 three-phonon q-points): 8.4 min on 16 vCPUs (AMD EPYC).", "Together these used 7.8 vCPU-hours."]}}